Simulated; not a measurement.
{"material": "amorphous Si₅₁La₃₀Zr₁₉ oxynitride with 35% N", "nominal_atomic_percent": {"La": 11.65, "N": 21.4, "O": 39.75, "Si": 19.81, "Zr": 7.38}, "how_its_cells_were_made": "The learned potential PET-MAD-S 1.6 cooled 6 melts of about 102 atoms (starting temperature 3800 to 4300 K) at 83 to 95 K/ps, with its pressure corrected to DFT's, to 45% of their starting temperature, and then to 300 K in a few ps. VASP, in r²SCAN+rVV10 without spin, then relaxed each glass's atoms and volume at 0 K. Springs kept the hot anions from pairing. So fast a quench leaves more disorder than a real glass has, and the composition may really crystallise or unmix.", "cell": "Number 3 of 6. One cell's values scatter about the glass's.", "atoms_in_the_cell": {"La": 12, "N": 22, "O": 41, "Si": 20, "Zr": 8}, "structure": {"method": "A learned potential's quench, last relaxed in r²SCAN+rVV10 by our DFT code.", "cubic_cell_side_angstrom": 11.066, "positions_angstrom": {"La": [[9.25, 8.46, 5.81], [6.76, 7.18, 8.68], [9.76, 5.46, 8.22], [5.23, 4.69, 3.35], [10.94, 9.82, 2.69], [8.69, 2.63, 3.13], [3.01, 7.57, 8.49], [4.1, 5.07, 10.92], [1.58, 5.33, 5.33], [7.58, 2.67, 10.01], [6.57, 8.28, 2.48], [2.01, 0.23, 8.77]], "N": [[0.94, 6.31, 2.4], [10.28, 2.5, 5.33], [5.55, 2.83, 7.89], [2.23, 9.39, 1.82], [0.56, 9.43, 4.89], [6.28, 6.73, 4.5], [4.89, 0.88, 10.25], [5.96, 9.46, 9.2], [2.57, 7.32, 0.2], [0.21, 3.84, 3.17], [7.62, 1.94, 5.88], [0.12, 9.66, 7.44], [8.1, 6.52, 6.74], [6.61, 10.27, 6.4], [5.16, 9.71, 1.1], [1.91, 2.72, 9.14], [4.17, 0.55, 7.49], [4.56, 1.28, 2.19], [9.71, 10.93, 10.38], [4.42, 8.76, 3.92], [1.29, 4.3, 0.48], [8.4, 9.45, 1.34]], "O": [[4.76, 6.39, 9.25], [3.22, 2.62, 0.4], [3.62, 6.35, 4.5], [8.45, 9.4, 8.03], [9.78, 0.83, 1.57], [2.07, 2.93, 4.8], [4.75, 7.92, 6.51], [1.63, 1.1, 6.62], [1.1, 9.57, 10.27], [10.56, 6.33, 5.15], [0.53, 0.97, 3.8], [8.3, 4.18, 1.44], [8.32, 5.06, 4.19], [3.48, 9.64, 10.16], [5.61, 3.27, 0.4], [10.61, 7.98, 0.78], [6.42, 4.49, 5.87], [0.17, 7.27, 9.19], [7.41, 0.96, 0.59], [6.43, 2.75, 3.21], [8.96, 10.8, 4.95], [8.7, 7.95, 10.06], [4.14, 0.41, 4.54], [8.23, 6.75, 1.24], [9.76, 1.01, 7.37], [9.89, 5.47, 10.75], [2.68, 9.56, 6.89], [8.75, 3.46, 7.72], [9.22, 7.95, 3.5], [6.62, 0.34, 3.95], [4.84, 6.5, 1.8], [9.81, 2.63, 10.55], [1.59, 7.34, 6.58], [0.97, 1.38, 0.15], [6.93, 0.73, 8.54], [2.98, 4.73, 2.5], [5.07, 2.5, 5.18], [7.43, 5.22, 10.14], [0.55, 4.5, 7.4], [3.0, 4.11, 7.05], [2.15, 5.43, 9.26]], "Si": [[9.19, 2.34, 6.64], [2.31, 9.02, 0.16], [1.74, 2.82, 10.82], [6.28, 2.95, 6.37], [4.7, 1.92, 0.61], [1.36, 4.62, 2.16], [1.24, 8.92, 6.34], [7.47, 0.28, 5.37], [7.39, 5.76, 5.41], [0.55, 2.56, 4.24], [7.04, 10.22, 8.11], [10.41, 1.26, 0.02], [5.08, 10.16, 10.52], [9.01, 8.09, 0.58], [8.43, 5.33, 0.35], [4.79, 7.41, 4.95], [8.57, 10.95, 0.64], [5.41, 1.49, 3.68], [5.3, 1.27, 8.54], [1.88, 4.15, 8.28]], "Zr": [[10.3, 9.19, 9.25], [10.97, 0.33, 5.85], [3.3, 2.21, 6.33], [2.95, 7.22, 2.36], [4.5, 10.09, 6.03], [9.96, 6.13, 3.36], [3.9, 10.35, 2.6], [0.71, 6.32, 10.95]]}}, "density": {"method": "The volume that VASP's r²SCAN+rVV10 gave after the learned potential's quench.", "known_error": "It was 4% from the measured density (root mean square) in 45 oxide glasses and dense films.", "g_per_cm3": 4.81}, "thermal_conductivity": {"method": "Calculated by the harmonic theory of Allen and Feldman, in r²SCAN+rVV10 without spin, by our plane-wave PAW DFT code. That relaxed the cell's atoms again at its volume, to 0.003 eV/Å, and found its force constants by perturbation theory, at 500 eV and Γ. They were interpolated to 4×4×4 wavevectors, with the long-ranged forces of the Born charges. A mode's diffusivity sums its couplings to the others by the heat flux, and we gave that sum's delta function a Gaussian's standard deviation of 1.2 meV, which is four spacings of the lower half of the modes. The modes have Bose–Einstein statistics, and the structure is frozen at every temperature. Anharmonicity, the long free paths of sound waves, any electrons' heat and a film's interfaces are left out.", "known_error": "It usually reads low, and it failed its check on films. For about 55 bulk oxide glasses at room temperature, it gave a median 0.8 of the measured value, and 0.65 to 1.1 for eight in ten. About a quarter of those were measured as diffusivities, which we multiplied by our own heat capacities. For 19 oxide and nitride films the median was 0.8 too, but that range was 0.5 to 1.6, and it predicted the changes between one laboratory's films no better than assuming none. In–Zn and In–Ga–Zn oxides read 0.45 to 0.75, and no oxide of Hf or Zr could be checked. Other temperatures are nearly unchecked, and the cold values can be much lower still, as Si₃N₄'s was at 100 K.", "at_300_k_w_per_m_k": 0.751, "along_x_y_and_z_at_300_k_w_per_m_k": [0.738, 0.788, 0.725], "by_temperature_w_per_m_k": {"100 K": 0.381, "150 K": 0.524, "200 K": 0.625, "250 K": 0.697, "300 K": 0.751, "400 K": 0.821, "500 K": 0.862, "600 K": 0.888}}, "dielectric_response": {"method": "Perturbation theory in r²SCAN+rVV10 by our DFT code, on a shifted 2×2×2 mesh, with the ions' part from the harmonic modes at Γ. One soft mode can dominate that part in a cell.", "known_error": "These weren't themselves checked against measurements. In 356 oxide cells both constants were a median 2% above those of a method in VASP, whose static constant erred by about 25% against measured oxides. That one was 1.6 to 1.8 times too high for five of nine films with much La or Zr, and only 0.4 to 0.6 of the four highest measured constants, those of Nb₂O₅, SrTa₂O₆, LaLuO₃ and a bismuth borate.", "electronic_dielectric_constant": 4.29, "static_dielectric_constant": 17.1, "mean_born_charges_e": {"La": 4.18, "N": -2.68, "O": -2.29, "Si": 3.29, "Zr": 4.64}}, "run_times": ["r²SCAN+rVV10 relaxation, perturbation theory with a field and Allen–Feldman sums in our DFT code (103 atoms): 1,025 s on 16 vCPUs (AMD EPYC)."]}